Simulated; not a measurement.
{"formula": "Cu2BeSiS4", "space_group": "I-42m", "property": "point defect", "of": {"defect": "Be on Si's site"}, "method": {"name": "DD-RSH-CAM supercell at one k-point, with the atoms held where r²SCAN left them after a search in PBEsol, and corrected for its size", "program": "VASP 6.6.1, with our DFT code for the band gap and the permittivities, and pydefect 0.10.1 for the correction"}, "notes": ["Charges from +2 to −2 were calculated, in a supercell of 48 atoms whose images lie 9.5 Å apart. There, at one mean-value k-point, away from Γ, VASP relaxed 15 defect structures with PBEsol, and then, with r²SCAN, the best at each charge that the defect held. A relaxation stops, often at its first step in the second functional, once it is predicted to gain under 4 meV more in the first or 8 meV in the second, and that gain is counted. One that runs out of steps may have up to 50 meV left. The size correction (after Kumagai and Oba) uses a static permittivity of 8.3 to 8.8 by axis.", "Each charge's spin was chosen at a k-point that splits degenerate levels, and in PBEsol unless another came close there, so a higher one may be the true one. Only the nearest neighbours are listed, so longer bonds may be left out.", "The remaining notes are on the crystal's structure and ground state.", "r²SCAN puts Cu's and Ag's filled d levels too high, so such a compound's gap is typically 0.6 to 1.1 eV too narrow, and can close."], "caution": "Some of these results are doubtful; see the notes after them.", "structure": {"cell": {"a": 5.005, "c": 10.596}, "sites": [["Cu", "4d", 0, 0.5, 0.25], ["Be", "2a", 0, 0, 0], ["Si", "2b", 0, 0, 0.5], ["S", "8i", 0.2493, 0.2493, 0.1158]], "relaxed_in": "r²SCAN", "starting_structure": "a calculated one, made by putting other elements into a structure from the Materials Project or the Crystallography Open Database and relaxing it with the learned potential PET-OMat"}, "values": {"host_band_gap_eV": 3.29, "stable_charges": [0, -1, -2], "further_charges_may_be_stable": true, "transition_levels": [{"charges": "0/-1", "above_valence_band_eV": 0.99, "below_conduction_band_eV": 2.3}, {"charges": "-1/-2", "above_valence_band_eV": 1.31, "below_conduction_band_eV": 1.98}]}, "ground_state": {"method": "r²SCAN", "program": "our DFT code", "energy_above_hull_meV_per_atom": 35, "magnetic_order": "none"}, "notes_on_the_results": {"notes": ["VASP then ran DD-RSH-CAM on four of the defect's structures and on the perfect cell, with the atoms held. Those are the states that were stable in r²SCAN or might become so, and the hybrid hasn't tested any other charge. The valence-band top is the perfect cell's highest level, moved by r²SCAN's step from its k-point to the true top, and the gap of 3.3 eV is DD-RSH-CAM's by our DFT code. DD-RSH-CAM's share of exact exchange falls from 100% at short range to 15% at long range, which is the inverse of the crystal's electronic permittivity, and is half way between at 0.4 Å. In our tests DD-RSH-CAM gives Cu₂O its measured gap, but makes those of CuCl, CuBr and CuI 0.5 to 0.8 eV too wide.", "A charge of +1 isn't counted, since its last carriers may belong to the host, and stay near the defect only in so small a cell. But it may be a real state of the defect.", "As the Fermi level rises through the gap, the defect's charge seems to go from +1 to 0, then −1, then −2. (+1/0) isn't settled, and came out 0.58 eV above the valence-band top and 2.71 eV below the conduction-band bottom. (0/−1) lies 0.99 eV above the valence-band top and 2.30 eV below the conduction-band bottom. (−1/−2) lies 1.31 eV above the valence-band top and 1.98 eV below the conduction-band bottom.", "Counting from the valence-band top, the study from r²SCAN's energies, in HSE06's gap of 2.7 eV, has (0/−1) at 0.80 eV; (−1/−2) at 1.28 eV. That puts (0/−1) 1.91 eV and (−1/−2) 1.43 eV below HSE06's conduction-band bottom.", "At a charge of −2, it has 4 S at 2.13 Å, where Si had 4 S at 2.16 Å. At a charge of −1, with one unpaired electron and 78% of the atoms' spin on one Cu, it has 4 S at 2.11 to 2.14 Å, where Si had 4 S at 2.16 Å. At a charge of 0, with two unpaired electrons and 79% of the atoms' spin on two Cu, it has 4 S at 2.12 Å, where Si had 4 S at 2.16 Å. At a charge of +1, with three unpaired electrons and 79% of the atoms' spin on three Cu, it has 4 S at 2.12 Å, where Si had 4 S at 2.16 Å.", "At a charge of +1, DD-RSH-CAM leaves a force of 1.0 eV/Å, net of any in the perfect cell, on an atom, so that state might gain up to some tenths of an eV by relaxing.", "The remaining notes are on the crystal's structure and ground state.", "The crystal lies 35 meV per atom above another structure of this formula, one from our own calculations in space group I-4."], "on_the_method": {"known_error": "This sort of defect wasn't checked systematically, but donors' levels deeper than 0.1 eV were 0.4 eV from measured ones on average, and anion vacancies' 0.2 eV."}}, "run_times": {"this_property": ["Our DFT code, r²SCAN DFPT permittivity and Born charges with their ground state (8 atoms, 128 k-points, further k-points of its own for the field's response): 28 s on 4 vCPUs (AMD EPYC).", "Our DFT code, RPA@r²SCAN dielectric matrix at one q-point with its ground state (8 atoms, 9 k-points, 1,191 empty bands, 150 eV screening cutoff): 43 s on 16 vCPUs (Intel Xeon).", "Our DFT code, DD-RSH-CAM single point (8 atoms, 75 k-points): 33 s on 16 vCPUs (Intel Xeon).", "Our DFT code, DD-RSH-CAM's screened stand-in single point with band energies (8 atoms, 75 k-points, bands at 4 k-points): 59 s on 16 vCPUs (Intel Xeon).", "Our DFT code, r²SCAN single point (8 atoms, 75 k-points): 7 s on 4 vCPUs (AMD EPYC).", "Our DFT code, HSE06 single point with band energies (8 atoms, 75 k-points, bands at 4 k-points): 46 s on 16 vCPUs (AMD EPYC).", "Our DFT code, r²SCAN single point with band energies (8 atoms, 147 k-points, bands at 4 k-points): 11 s on 4 vCPUs (AMD EPYC).", "Our DFT code, r²SCAN DFPT Γ-point phonons, permittivity and Born charges with their ground state (8 atoms, 128 k-points, further k-points of its own for the field's response): 20 s on 16 vCPUs (AMD EPYC).", "pydefect, finite-size charge corrections, 23 runs: 2 to 3 s each on 4 vCPUs, summing to 57 s.", "Its runs, timed or not, include those on the perfect crystal, and the semilocal search for the defect's structures."]}}